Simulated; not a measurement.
{"formula": "K2NpI6", "space_group": "R-3", "property": "refractive index and optical absorption", "method": {"name": "r²SCAN+rVV10 by independent particles, moved to HSE06's gap, without excitons, local fields, phonons or spin–orbit coupling", "program": "dft", "known_error": "We have no test on magnets, and in our tests on 54 other crystals with direct gaps over 1.2 eV, it missed the refractive index measured below the gap by 3% on average."}, "notes": ["Spin–orbit coupling, which is left out, splits a partly filled f shell, and may change the gap and this spectrum markedly.", "The onsets share the error of HSE06's gap. We have no test on such magnets, and in our tests on four magnetic dioxides of actinides HSE06 missed the measured gap by 0.3 eV on average.", "The remaining notes are on the crystal's structure and ground state.", "A partly filled 5f shell has several states in r²SCAN, and a calculation can end in one that is up to 0.1 eV per atom above the lowest, with another gap and another ranking of the magnetic orders.", "The ground state's moments on neptunium are the spins alone, without the orbital moments that spin–orbit coupling brings. The real moments on neptunium, and their order, may be quite different, or they may vanish.", "r²SCAN puts the filled 5f levels of neptunium too high and the empty ones too low, so the real gap may be much wider than r²SCAN's, as it was by 1.5 to 2 eV in our tests of three dioxides.", "With spin–orbit coupling a gap in r²SCAN+rVV10 is usually too narrow, so it needn't be nearer the real one than the gap without.", "r²SCAN+rVV10 can choose the wrong magnetic order, or give one to a crystal that really has none."], "caution": "The crystal's structure or ground state is in some doubt; see the notes after the results.", "values": {"refractive_index_at_long_wavelengths": 2.0, "electronic_permittivity": 4.0, "refractive_index_at_589_nm": 2.14, "refractive_index_at_589_nm_by_polarisation": {"across c": 2.14, "along c": 2.15}, "birefringence_at_long_wavelengths": 0.002, "birefringence_at_589_nm": 0.003, "abbe_number": null, "onset_of_direct_absorption_at_1_per_μm_eV": 2.49, "onset_above_band_gap_eV": 0.12, "onset_of_direct_absorption_at_10_per_μm_eV": 2.7, "direct_absorption_at_589_nm_per_μm": 0, "efficiency_of_an_ideal_solar_cell_0.5_μm_thick_by_direct_absorption_percent": 12.5}, "structure": {"cell": {"a": 8.281, "c": 19.811}, "sites": [["K", "6c", 0, 0, 0.2842], ["Np", "3a", 0, 0, 0], ["I", "18f", 0.0774, 0.3285, 0.0862]], "relaxed_in": "r²SCAN+rVV10", "starting_structure": "a calculated one, made by putting other elements into a structure from the Materials Project or the Crystallography Open Database and relaxing it with the learned potential PET-OMat"}, "ground_state": {"method": "r²SCAN+rVV10", "program": "dft", "energy_above_hull_meV_per_atom": 22, "magnetic_order": "antiferromagnetic"}, "notes_on_the_results": {"notes": ["Every transition is moved up by 0.93 eV, which makes the least direct gap 2.40 eV, as in HSE06. The band gap in HSE06 is 2.38 eV, and without phonons nothing is absorbed between the two.", "The transition across r²SCAN+rVV10's least direct gap is forbidden or nearly so: its Kane energy 2|p|²/m is under 0.01 eV. The first transition at that point whose mean Kane energy is 1 eV or more lies 2.32 eV higher.", "The polarisations' onsets lie close together: their spread, from where one reaches 1 per μm to where all do, is 0.04 eV.", "Up to 9 eV, the mean ε₂, smoothed by 0.1 eV, has 5 peaks, of which the lowest in energy and the most prominent are 1.7 at 2.8 eV, 4.6 at 4.9 eV, 3.7 at 6.1 eV and 6.9 at 8.6 eV.", "The mean index rises by 0.2840 from 656 to 486 nm, for an Abbe number of 4.0, which doesn't count, since the crystal absorbs at or near those wavelengths.", "Sunlight (AM1.5G) offers 7.8 mA/cm² above the band gap of 2.38 eV, of which a film 500 nm thick on a mirror, with no reflection at its front, absorbs 6.6. With only the radiative loss of a perfect absorber with that gap, a film's efficiency would be 12.5%.", "In a magnet one shift for all transitions is crude, and those within an ion's own shell, which colour many such crystals, are missing. Local fields would lower the index and the absorption most for light polarised perpendicular to its layers. In our tests on four layered semiconductors, that index less the one within the layers was 0.2 to 0.6 too high, so a large birefringence may be half the real one, and a small one many times too small or of the wrong sign. With Np, spin–orbit coupling could lower the edge by anything from almost nothing to about 1.2 eV, and no value from this spectrum is corrected for that. If p, d or f levels of Np and I form a band edge, spin–orbit coupling mixes them, which can brighten a weak or forbidden transition, though not one that parity forbids. r²SCAN+rVV10 misplaces the f levels of Np, so the transitions from or to them are unreliable.", "The remaining notes are on the crystal's structure and ground state.", "The crystal's relaxation moved far from the starting structure.", "The crystal lies 22 meV per atom above another structure of this formula, one from Alexandria in space group P2_1/c.", "The spins lie 8.2 Å or more apart and hardly couple, so they would be paramagnetic at all but the lowest temperatures.", "The ground state's band edges weren't searched for again with spin–orbit coupling, so its gap with that may be too wide."]}, "run_times": {"this_property": ["HSE06 single point with band energies, 2 runs (18 atoms, 16 k-points, bands at 2 k-points, spin-polarised): 6.9 to 8.7 min each on 32 vCPUs.", "PBEsol+U single point, 3 runs (18 atoms, 4 k-points, spin-polarised): 25 s to 3.4 min each on 4 vCPUs (AMD EPYC), summing to 4.7 min.", "PBEsol+U search for the lowest filling of the orbitals (18 atoms, 4 k-points, spin-polarised, light settings): 3.5 min on 4 vCPUs (AMD EPYC).", "r²SCAN+rVV10 single point with independent-particle optics, 2 runs (18 atoms, 64 k-points, spin-polarised): 2.1 min (1 k-point for the optics, 57 empty bands) and 46 min (153 empty bands, k·p interpolation between the k-points) on 16 vCPUs (AMD EPYC).", "Together these used 22 vCPU-hours."]}}